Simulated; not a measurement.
{"what": "The least recoil energy that knocks HfCl₄ off a surface, as in sputtering and in the ion step of plasma atomic layer etching", "surface": "a rearranged form of bare monoclinic HfO₂(001), then modified (O replaced by 2 Cl: 6 in the cell, or 5.7 per nm²)", "kick": "It's given to the group HfCl₄, led by its Hf, with ligands that it shared with its neighbours, along the outward normal. All its atoms get the same velocity, whereas a real collision usually hits one. Of a recoil of the Hf alone, only 56% would be the motion of the group as a whole, so its threshold could be quite different.", "series": "Other records change the material, its ending, the modifier, its coverage, the kicked atoms or the angle.", "method": "Born–Oppenheimer molecular dynamics in plane-wave PAW DFT, with r²SCAN in VASP, a cutoff of 400 eV and no dipole correction. So these trajectories have PREC = Accurate, a tolerance of 2e-6 eV for the electrons, and steps at most two thirds as long. The cell has Γ alone, Gaussian smearing of 0.08 eV, whose free energy it follows, and the PAW files Cl, Hf_pv and O.", "search": "The kicked atoms are given one common velocity, and the rest start still, at 0 K. Velocity Verlet moves them on VASP's forces, with no thermostat and a time step that keeps each move under about 0.1 Å. As bonds stretch, the electrons are solved again from spin-polarised starts, and a lower state is taken. A trial near the threshold then goes back to about where that state became the lower. The energy that it still gains is added to the outward motion of the kicked atoms and their ligands. A trial ends once the leading atom has turned back, or has come clear, with whatever it carries, by 2.5 Å more than the covalent radii's sum and at least 4 Å, or by 0.8 Å less once it's over the whole slab and pulled by under 0.2 eV/Å. One that does neither in 1.6 ps or 1,050 steps, or that nears the slab's next image, counts as not leaving. One that is clear counts as leaving if it has energy to spare. That is its kinetic energy along the normal, less the binding that remains and the numerical drift of the total energy, of which a hot molecule, or one with atoms that weren't kicked, is charged only its rise's share. The binding comes from the slab and the fragment calculated apart, each neutral and as it stands. Kicks are tried until one that takes it off and one that doesn't lie within 6%. That assumes that a stronger kick never does less, which can fail where the atom runs into others or can take them with it. Where that seemed likely, a weaker kick was tried too.", "limits": "This is one site and one direction, and counts only the first flight. What leaves is taken to be neutral, and the electrons stay in their lowest state that was found. Their total spin is free to change, which a real flight may be too quick for, and would then cost more. There are no vibrations, which would spread the threshold, and no spin–orbit coupling, which would lower it for a heavy open-shell atom. It isn't the ion energy at which sputtering begins, since an ion passes on only part of its energy, and that has to be turned outwards.", "check_against_measurements": "Three thresholds in r²SCAN were checked against electron-beam damage. A threshold's largest part is the energy to free an atom, which was checked by 24 elements' cohesive energies, without zero-point or spin–orbit terms. In r²SCAN those are a mean of 0.36 eV (6%) off, and the differences between elements 0.51 eV (25%), of which 94% have the right sign. The three thresholds meet the marks that were set beforehand, and those differences miss theirs, of 20%. Neither check has a surface of this sort, so it's unchecked.", "slab": "Hf₃₂Cl₁₂O₅₈, over 106 Å². The slab was cut from the bulk crystal, with 4 trilayers, of which the lowest is held. Its back is bare and relaxed. All that, and any count in its name, describes the surface as it was first made. A further search with nothing added, on learned potentials and then in DFT, found a rearranged form, which is the start here. Its energy against the first, in eV a cell, is -0.35 in r²SCAN+rVV10, -0.07 in RPBE and -0.15 in rev-vdW-DF2. Back bonds broken: 2 Hf–O. New ones: 2 Hf–O. A real surface needn't have this form. The modified layer is the lowest, in r²SCAN+rVV10 in our DFT code, of those that learned potentials proposed after 13,010 trial structures. A plasma leaves a layer that is less ordered, and often thicker. Its lattice is r²SCAN+rVV10's, from our DFT code. Its free atoms were relaxed in r²SCAN in VASP, to a largest force of 0.04 eV/Å.", "threshold_in_r²SCAN": {"eV": 3.38, "between_eV": [3.285, 3.466], "found": "as the middle of those two kicks, to within 2.7%", "the_Hf_leaves_just_above_it_as": "HfCl₄", "ratio_to_the_frozen_removal_energy": 0.82}, "the_kicked_atoms": {"about": "In r²SCAN, before the kick. Bonds are judged by distance, up to 1.25 times the covalent radii's sum, but none is counted between a compound's cations, and only one for an H on a non-metal. Bader's charges scatter by about 0.1 e between like atoms.", "kicked_mass_Da": 320.3, "depth_of_the_Hf_under_the_highest_atom_Å": 1.98, "bonds_to_the_rest_Å": {"Hf–O": [2.01], "Cl–Hf": [2.55, 2.83]}, "bonds_within_the_group_Å": {"Hf–Cl": [2.3, 2.31, 2.44, 2.54]}, "Bader_charges_e": {"the_kicked_Hf": 2.4, "the_whole_group": -0.01, "mean_of_the_atoms_that_hold_it": {"Hf": 2.58, "O": -1.29}}, "the_slab's_gap_on_these_k_points_eV": 4.28}, "frozen_removal_energy": {"about": "The energy to take the kicked atoms far away with every atom frozen, theirs and the slab's, as single points on the r²SCAN structure. The slab and the free atoms are each neutral, and each the lowest that a few starting spins led to. The other methods start from r²SCAN's electronic states, and only rVV10 has long-range dispersion. Nothing relaxes, so it's more than a desorption energy.", "eV": {"r²SCAN": 4.13, "r²SCAN+rVV10": 4.81, "PBEsol": 3.91, "RPBE": 2.4, "HSE06": 3.76}, "the_methods": "agree that it costs energy", "spread_eV": 2.41, "spread_%_of_r²SCAN's": 58.4, "moments_in_r²SCAN_μB": {"free HfCl₄": 0, "the slab that is left": 0.0}}, "trials_in_r²SCAN": [{"kick_eV": 3.285, "outcome": "HfCl₄ hadn't come clear when the time ran out, though any bonds to the slab were stretched far or broken", "after_fs": 1601, "steps_calculated": 801, "highest_rise_of_the_group's_centre_Å": 4.15, "drift_of_the_total_energy_%_of_the_kick": 2.2}, {"kick_eV": 3.466, "outcome": "HfCl₄ leaves", "after_fs": 1013, "steps_calculated": 507, "highest_rise_of_the_group's_centre_Å": 4.8, "kinetic_energy_along_the_normal_eV": 0.16, "binding_that_remains_eV": 0.02, "spare_eV": 0.1, "drift_of_the_total_energy_%_of_the_kick": 1.2}, {"kick_eV": 3.699, "outcome": "HfCl₄ leaves", "after_fs": 711, "steps_calculated": 356, "highest_rise_of_the_group's_centre_Å": 4.47, "kinetic_energy_along_the_normal_eV": 0.37, "binding_that_remains_eV": 0.03, "spare_eV": 0.32, "drift_of_the_total_energy_%_of_the_kick": 0.7}], "the_slowest_flight_that_left": {"about": "In r²SCAN, after the kick of 3.466 eV. The rise, the kinetic energy and the pull are along the normal, for the centre of mass of the kicked atoms with any ligands that hung on them, less any that have broken away. Their moment is that within the PAW spheres, which hold only part of it.", "columns": ["fs", "rise_Å", "kinetic_energy_eV", "the_cell's_potential_energy_eV", "pull_back_eV_per_Å", "moment_μB"], "rows": [[38.99, 0.52, 2.33, 0.87, 2.74, 0.0], [86.99, 1.0, 1.14, 1.73, 2.12, 0.0], [164.98, 1.5, 0.48, 2.45, 0.24, 0.0], [262.98, 2.0, 0.37, 2.5, 0.19, 0.0], [374.98, 2.51, 0.32, 2.57, 0.06, 0.0], [490.97, 3.0, 0.27, 2.63, 0.13, 0.0], [620.97, 3.5, 0.22, 2.68, 0.09, 0.0], [764.97, 4.0, 0.19, 2.69, 0.05, 0.0], [918.96, 4.5, 0.17, 2.78, 0.03, 0.0]], "hardest_pull_eV_per_Å": 2.78, "at_a_rise_of_Å": 0.42, "as_HfCl₄_comes_clear": {"angle_from_the_normal_deg": 43, "kinetic_energy_of_its_sideways_motion_eV": 0.14, "kinetic_energy_of_its_rotation_and_vibration_eV": 0.11, "kinetic_energy_of_the_slab_eV": 0.4, "largest_move_of_an_atom_of_the_slab_Å": 0.41}}, "tests_of_the_method": {"The frozen removal energy in r²SCAN on a shifted 2×2 mesh": {"eV": 4.14, "difference_eV": 0.01, "difference_%": 0.1}}, "structure": {"about": "In Å, with atoms counted from 0.", "cell": [[10.179, 0.0, 0.0], [0.0, 10.368, 0.0], [0.0, 0.0, 27.5]], "symbols": ["O", "O", "O", "O", "O", "O", "O", "O", "Hf", "Hf", "Hf", "Hf", "Hf", "Hf", "Hf", "Hf", "O", "O", "O", "O", "O", "O", "O", "O", "O", "O", "O", "O", "O", "O", "O", "O", "Hf", "Hf", "Hf", "Hf", "Hf", "Hf", "Hf", "Hf", "O", "O", "O", "O", "O", "O", "O", "O", "O", "O", "O", "O", "O", "O", "O", "O", "Hf", "Hf", "Hf", "Hf", "Hf", "Hf", "Hf", "Hf", "O", "O", "O", "O", "O", "O", "O", "O", "O", "O", "O", "O", "O", "O", "Hf", "Hf", "Hf", "Hf", "Hf", "Hf", "Hf", "Hf", "O", "O", "O", "O", "Cl", "Cl", "Cl", "Cl", "Cl", "Cl", "Cl", "Cl", "Cl", "Cl", "Cl", "Cl"], "positions": [[4.043, 3.686, 2.0], [4.043, 8.87, 2.0], [9.132, 3.686, 2.0], [9.132, 8.87, 2.0], [1.29, 1.035, 2.263], [1.29, 6.219, 2.263], [6.38, 1.035, 2.263], [6.38, 6.219, 2.263], [2.806, 4.949, 2.895], [2.806, 10.134, 2.895], [7.896, 4.949, 2.895], [7.896, 10.134, 2.895], [0.106, 2.399, 3.099], [0.106, 7.583, 3.099], [5.196, 2.399, 3.099], [5.196, 7.583, 3.099], [1.55, 3.67, 3.667], [1.55, 8.854, 3.667], [6.64, 3.67, 3.667], [6.64, 8.854, 3.667], [3.633, 1.3, 3.998], [3.633, 6.484, 3.998], [8.723, 1.3, 3.998], [8.723, 6.484, 3.998], [3.918, 3.975, 4.586], [3.916, 9.164, 4.567], [9.013, 3.98, 4.566], [9.024, 9.165, 4.569], [0.887, 1.582, 4.978], [0.859, 6.782, 5.004], [5.947, 1.615, 4.997], [5.953, 6.789, 5.008], [2.478, 2.799, 5.454], [2.474, 7.984, 5.45], [7.571, 2.797, 5.445], [7.58, 7.984, 5.438], [4.754, 0.219, 5.812], [4.774, 5.396, 5.844], [9.875, 0.217, 5.833], [9.833, 5.396, 5.815], [1.224, 4.157, 6.288], [1.224, 9.319, 6.34], [6.356, 4.164, 6.289], [6.356, 9.392, 6.218], [3.17, 1.275, 6.774], [3.163, 6.45, 6.716], [8.28, 1.272, 6.73], [8.288, 6.452, 6.707], [3.577, 3.79, 7.132], [3.568, 8.983, 7.094], [8.721, 3.808, 7.114], [8.695, 8.974, 7.108], [0.474, 1.037, 7.65], [0.454, 6.172, 7.732], [5.517, 0.946, 7.66], [5.487, 6.095, 7.71], [2.066, 4.931, 8.045], [2.088, 10.133, 8.127], [7.195, 4.93, 8.1], [7.168, 10.129, 8.028], [4.255, 2.324, 8.472], [4.267, 7.579, 8.447], [9.363, 2.378, 8.476], [9.402, 7.577, 8.454], [0.794, 3.606, 9.004], [0.662, 9.04, 9.042], [5.85, 3.565, 8.912], [5.989, 8.662, 8.758], [2.669, 1.343, 9.485], [2.79, 6.387, 9.322], [7.795, 1.279, 9.332], [7.786, 6.538, 9.244], [3.265, 3.856, 9.706], [3.478, 9.262, 9.609], [8.228, 3.799, 9.651], [8.3, 9.103, 9.643], [5.129, 1.509, 10.259], [0.078, 1.43, 10.364], [1.612, 2.778, 10.65], [6.982, 9.752, 13.216], [6.812, 2.647, 10.441], [6.787, 7.859, 10.466], [4.105, 0.017, 11.106], [3.639, 5.488, 10.888], [9.884, -0.511, 10.761], [11.492, 5.059, 13.498], [1.903, 4.662, 11.619], [5.04, 6.888, 10.357], [5.927, -0.845, 11.36], [8.648, 9.792, 12.257], [5.643, 4.421, 11.934], [7.562, 9.727, 15.477], [10.072, 3.172, 12.87], [9.987, -3.247, 11.009], [3.189, 2.057, 12.459], [6.989, 7.253, 12.954], [11.915, -0.742, 12.138], [10.035, 6.574, 14.448], [13.416, 6.677, 13.111], [4.49, 9.893, 13.729], [7.017, 12.245, 12.905], [2.395, 4.043, 15.25]], "held_atoms": [0, 1, 2, 3, 4, 5, 6, 7, 8, 9, 10, 11, 12, 13, 14, 15, 16, 17, 18, 19, 20, 21, 22, 23], "kicked_atoms": [85, 97, 101, 92, 98], "direction_of_the_kick": [0, 0, 1], "moves_of_over_0.2_Å_by_the_end_of_the_trial_at_3.466_eV": {"Hf 79": [0.18, -0.02, 0.12], "Hf 85": [2.49, 0.36, 5.0], "Cl 90": [-0.14, -0.06, 0.16], "Cl 91": [0.39, 0.11, 0.06], "Cl 92": [3.09, 0.17, 5.09], "Cl 94": [-0.16, -0.13, 0.02], "Cl 96": [0.12, -0.34, -0.1], "Cl 97": [2.62, -0.19, 5.7], "Cl 98": [0.61, -0.12, 3.43], "Cl 100": [0.39, 0.04, -0.04], "Cl 101": [3.56, 1.07, 3.94]}}, "run_times": ["r²SCAN relaxation in VASP (102 atoms): 654 s on 32 vCPUs (AMD EPYC).", "single point in VASP (r²SCAN), 6 runs (97 to 102 atoms): 88 to 890 s each on 32 vCPUs (AMD EPYC).", "single points of a free atom or molecule in VASP, in several spin states (r²SCAN), 3 runs (5 atoms): 230 to 429 s each on 16 vCPUs (AMD EPYC).", "a leg of a r²SCAN trajectory in VASP, 34 runs (102 atoms): 1,012 to 5,679 s each on 32 vCPUs (AMD EPYC, Intel Xeon).", "single points in VASP (r²SCAN, r²SCAN+rVV10, PBEsol, RPBE), 2 runs (97 to 102 atoms): 175 to 202 s each on 32 vCPUs (AMD EPYC).", "single points of a free atom or molecule in VASP, in several spin states (r²SCAN, r²SCAN+rVV10, PBEsol, RPBE) (5 atoms): 223 s on 16 vCPUs (AMD EPYC).", "r²SCAN single point in VASP, with Bader's charges by critic2 (102 atoms): 142 s on 32 vCPUs (AMD EPYC).", "single points in VASP (r²SCAN, HSE06), 2 runs (97 to 102 atoms): 560 to 864 s each on 32 vCPUs (AMD EPYC).", "single points of a free atom or molecule in VASP, in several spin states (r²SCAN, HSE06) (5 atoms): 268 s on 16 vCPUs (AMD EPYC)."]}